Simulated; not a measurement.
{"formula": "Ru2Te3Se", "space_group": "Pm", "property": "relaxed structure and formation energy", "method": {"name": "r²SCAN+rVV10", "program": "dft", "known_error": "On layered crystals in our tests, it missed measured formation enthalpies by 0.08 eV per atom and volumes by 1.9% on average. Its competing phases and elements may have used any of our builds. Put on one zero, their energies agreed within 0.13 meV per atom in nine of ten, but about one magnetic run in fifty ended in another state."}, "notes": ["A learned potential took the relaxation's first steps, and DFT finished it. No distortion of lower symmetry was looked for, except any that an order of spins or orbitals brings, so the crystal may be unstable against one.", "The values with spin–orbit coupling rest on a further run, with no atom moved. All the others leave it out.", "The hull is built from a list of measured and predicted phases of these elements, in the same method. Most of those were relaxed by a learned potential and then loosely by DFT, which in a few left the potential's cell as it was.", "In our tests the cohesive energies of 22 transition metals missed by 0.4 eV per atom on average, and a compound carries its elements' errors in proportion.", "The states at the Fermi level are averaged over about 0.1 eV.", "A label such as Ru1 counts that element's sites, in the structure's order.", "The formation energy is relative to hcp Ru, trigonal Te and trigonal Se.", "Our list of phases has no other structure of this formula, so none was compared."], "structure": {"cell": {"a": 5.985, "b": 3.77, "c": 6.143, "beta": 91.72}, "sites": [["Ru", "1a", 0, 0, 0], ["Ru", "1b", 0.0022, 0.5, 0.6126], ["Te", "1a", 0.2989, 0, 0.7145], ["Te", "1a", 0.7843, 0, 0.3844], ["Te", "1b", 0.2227, 0.5, 0.2232], ["Se", "1b", 0.7375, 0.5, 0.8963]], "relaxed_in": "r²SCAN+rVV10", "before_relaxation": {"source": "a calculated one from the Open Quantum Materials Database", "space_group": "Pm", "cell": {"a": 5.948, "b": 3.801, "c": 6.18, "beta": 91.83}, "sites": [["Ru", "1a", 0, 0, 0], ["Ru", "1b", 0.0022, 0.5, 0.6134], ["Te", "1a", 0.303, 0, 0.7137], ["Te", "1a", 0.7828, 0, 0.3849], ["Te", "1b", 0.2239, 0.5, 0.2243], ["Se", "1b", 0.7344, 0.5, 0.8985]]}}, "values": {"formation_energy_eV_per_atom": -0.306, "energy_above_hull_meV_per_atom": 141, "cohesive_energy_eV_per_atom": 4.24, "band_gap_eV": 0.0, "states_at_fermi_level_per_eV_per_atom": 0.24, "unenhanced_sommerfeld_coefficient_mJ_per_K2_per_mol_of_atoms": 0.58, "density_g_per_cm3": 7.96, "volume_Å3_per_atom": 23.09, "magnetic_order": "none", "formation_energy_with_spin_orbit_eV_per_atom": -0.302, "band_gap_with_spin_orbit_eV": 0.0, "states_at_fermi_level_with_spin_orbit_per_eV_per_atom": 0.22, "dimensions_of_bonding": 2, "is_polar": true, "nearest_neighbours_Å": {"Ru–Se": 2.39, "Ru–Te": 2.54}, "neighbours": {"Ru1": "2 Se at 2.52 Å, 4 Te (1 at 2.54, 2 at 2.66 and 1 at 2.73 Å) and 2 Ru at 3.04 Å [RuSe₂Te₄ octahedron, angles 78 to 106°]", "Ru2": "1 Se at 2.39 Å, 5 Te (2 at 2.65, 2 at 2.67 and 1 at 2.77 Å) and 2 Ru at 3.04 Å [RuSeTe₅ octahedron, angles 78 to 106°]", "Te1": "3 Ru (1 at 2.54 and 2 at 2.65 Å)", "Te2": "3 Ru (2 at 2.67 and 1 at 2.73 Å)", "Te3": "3 Ru (2 at 2.66 and 1 at 2.77 Å)", "Se": "3 Ru (1 at 2.39 and 2 at 2.52 Å)"}, "lowest_mixture_of_other_formulas": [{"formula": "RuTe2", "space_group": "Pnnm", "share_of_atoms": 0.75, "formation_energy_eV_per_atom": -0.413, "structure_is_from": "the Materials Project"}, {"formula": "RuSe2", "space_group": "Pa-3", "share_of_atoms": 0.25, "formation_energy_eV_per_atom": -0.55, "structure_is_from": "the Materials Project"}], "energy_above_that_mixture_meV_per_atom": 141}, "notes_on_the_results": {"notes": ["Through its 4 Te and 2 Se, Ru1 shares edges with 6 Ru. Through its 5 Te and 1 Se, Ru2 shares edges with 6 Ru.", "The strongest bonds, judged by their lengths, form layers, and the shortest contact between those is Te–Se at 3.39 Å.", "No lower state came from starting with parallel spins.", "Its electrons could fill whole bands, but these overlap the next by at least 0.76 eV."]}, "run_times": {"relaxation_and_ground_state": ["The learned potential PET-MAD, first guess at the structure, which DFT may not use (6 atoms): 17 s on 4 vCPUs (AMD EPYC).", "r²SCAN+rVV10 single point, 2 runs (6 atoms): 14 s (240 k-points, light settings) and 15 s (60 k-points, spin-polarised) on 4 vCPUs (AMD EPYC).", "r²SCAN+rVV10 single point, 2 runs (6 atoms, 240 k-points, spin-polarised, light settings): 9 to 10 s each on 16 vCPUs (AMD EPYC).", "r²SCAN+rVV10 relaxation, 3 runs (6 atoms): from 14 s (240 k-points, 10 steps) to 30 s (648 k-points, 8 steps) on 16 vCPUs (AMD EPYC), summing to 67 s.", "r²SCAN+rVV10 single point with band energies (6 atoms, 320 k-points, bands at 437 k-points): 14 s on 16 vCPUs (AMD EPYC).", "r²SCAN+rVV10 single point with density of states (6 atoms, 128 k-points, 1,024-point k-mesh for the density of states): 13 s on 16 vCPUs (AMD EPYC).", "r²SCAN+rVV10+SOC single point with density of states (6 atoms, 128 k-points, 1,024-point k-mesh for the density of states): 29 s on 16 vCPUs (AMD EPYC).", "Together these used 41 vCPU-minutes."]}}